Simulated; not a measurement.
{"formula": "Hf2Pt2GaSb", "space_group": "I-42d", "property": "Bader charges", "method": {"name": "r²SCAN, with Bader's analysis of the density", "program": "our DFT code", "known_error": "In our tests on over 100 crystals, our DFT code's and VASP's mean charges of an element differed by 0.01 e in the median, and by about 0.3 e at most, in perchlorates, where our DFT code's match a calculation with all the electrons."}, "notes": ["A Bader charge is not an oxidation state: in a salt it's usually smaller, and in an alloy it also counts how the atoms share the space.", "Our own script averages the atoms' charges, and gives any maximum of the density on a bond between two like atoms of a non-metal or metalloid to those atoms.", "The values leave out spin–orbit coupling.", "The remaining notes are on the crystal's structure and ground state.", "In an intermetallic compound, boride, carbide or silicide of a transition metal, the gap in r²SCAN can be too wide as well as too narrow.", "With spin–orbit coupling a gap in r²SCAN is usually too narrow, so it needn't be nearer the real one than the gap without."], "values": {"mean_charges_e": {"Hf": 1.83, "Pt": -1.9, "Ga": 0.2, "Sb": -0.07}, "mean_basin_volumes_Å3": {"Hf": 14.4, "Pt": 26.1, "Ga": 17.1, "Sb": 24.1}}, "structure": {"cell": {"a": 6.26, "c": 12.493}, "sites": [["Hf", "8c", 0, 0, 0.2443], ["Pt", "8d", 0.245, 0.25, 0.125], ["Ga", "4a", 0, 0, 0], ["Sb", "4b", 0, 0, 0.5]], "relaxed_in": "r²SCAN", "starting_structure": "a calculated one from the Open Quantum Materials Database"}, "ground_state": {"method": "r²SCAN", "program": "our DFT code", "energy_above_hull_meV_per_atom": 0, "magnetic_order": "none"}, "run_times": {"this_property": ["Our DFT code, r²SCAN single point with Bader charges (12 atoms, 147 k-points): 76 s on 4 vCPUs (AMD EPYC)."]}}